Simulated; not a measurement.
{"title": "AsH₃(g) + H* → AsH₂* + H₂(g), at a surface Si atom at a step's edge on H-covered Si(001)-2×1 with unrebonded SB steps", "sort": "exchange with a surface group", "process": "epitaxy on Si from the vapour, or its doping, pretreatment or contamination", "equation": "AsH₃(g) + H* → AsH₂* + H₂(g)", "surface": "H-covered Si(001)-2×1 with unrebonded SB steps: a strip of the top layer, three dimers long, that repeats every eight surface spacings. The steps cross its dimer rows, and each atom of their edges keeps a dangling bond. Each dangling bond bears H. The site is a surface Si atom at a step's edge. In the equation, * marks a group on the surface.", "molecules": ["arsine"], "series": [{"series": "exchange with a surface group, as the face changes (reaction: AsH₃(g) + H* → AsH₂* + H₂(g); crystal: Si; cover of the other sites: H)", "what_changes": "the face", "here": "(001)-2×1 with unrebonded SB steps, at a surface Si atom at a step's edge"}, {"series": "exchange with a surface group, as the reaction changes (crystal: Si; face: (001)-2×1 with unrebonded SB steps; cover of the other sites: H; at a surface Si atom at a step's edge)", "what_changes": "the reaction", "here": "AsH₃(g) + H* → AsH₂* + H₂(g)"}], "method": {"slab": "The slab has 7 atomic layers, and was built at the bulk's r²SCAN+rVV10 lattice constants. Its lowest two layers are held, as is the underside's ending of H. The top's reconstruction and cover were chosen, and weren't tested against others. For this record DFT relaxed all but the 128 held atoms of the slab's 304 (Si₂₀₄H₁₀₀), in a periodic cell of 15.37 by 30.75 Å at 90° (4.73 nm²) that is 27.5 Å high.", "dft": "Plane-wave PAW DFT in our DFT code, with a cutoff of 510 eV (around which the plane waves fade out), the single k-point (0.25, 0.25), Gaussian smearing of 0.02 eV and a dipole correction. Each gas is one molecule in a box, at the same cutoff. Structures were converged on r²SCAN+rVV10's own forces, to 0.03 eV/Å unless a doubt says otherwise, by our optimiser, in which a learned potential only chooses the next point. Each energy is then a single point with a search for lower electronic states, magnetic ones included. The values in HSE06-D3(BJ), rev-vdW-DF2, RPBE and ωB97M-V are such single points on r²SCAN+rVV10's structures, and not those methods' own minima or saddles. RPBE has no dispersion term, so can put a state that dispersion binds, as it does a large adsorbed molecule, far too high.", "search": "Paths were searched with the potential PET-MAD (PET-MAD-S 1.6, learned from r²SCAN without spin), with D3(BJ) added. From 1 choice of reacting atoms it relaxed 112 poses with the bonds half made, tried to climb from 17 of them to saddles, and drove the bonds from 10 other starts, and found 21 paths, repeats included. 3 of the lowest paths were then tried in DFT. The record gives one that runs downhill from the gas if there is one, and otherwise the lowest, preferring those without side reactions. Each saddle has a negative curvature in DFT, and was followed down on both sides. A lower path, or another reaction altogether, may exist. Any barrier between the gas and the path's start wasn't searched for in DFT.", "clusters": "A value “on a cluster” is the slab's in ωB97M-V, plus the named method's less ωB97M-V's on H13AsSi4, which is cut from each structure around the reacting atoms, with H on its 8 cut bonds. A gas is its own cluster. Those runs are our DFT code's, all-electron and scalar-relativistic, with the functionals in x2c-TZVPPall with added diffuse functions, and with no counterpoise correction. CCSD(T) is on restricted Hartree–Fock orbitals, with a frozen core and frozen natural orbitals, in x2c-TZVPPall, and MP2 adds the step to x2c-QZVPPall with diffuse functions, without extrapolating. Whatever the cluster leaves out, such as most of a molecule's binding by dispersion, stays the hybrid's. As a test of the cut, the change from r²SCAN+rVV10 to ωB97M-V in the barrier differs by 0.03 eV between cluster and slab, or 1% of that value.", "zero_point_terms": "They are harmonic, from the vibrations of 10 atoms at and around the reacting bonds, with all the others held. Each is for r²SCAN+rVV10's own states, and needn't suit a method whose value is between others.", "warnings": "The optimiser's points go through the program's interface for dynamics, which can warn of a trajectory's energy whenever the search jumps to an unrelated structure. A real change of electronic state at a given structure shows against its single point, and is then listed as a doubt."}, "known_errors": ["This sort of step hasn't been checked against measurements. Where 17 of our saddles' energies from the gas were set against experiments, mostly for small molecules on silicon and metals, r²SCAN+rVV10 was off by 0.38 eV on average (70% of their mean size), and too low in 16. On the same structures the error was 0.30 eV (55%) in rev-vdW-DF2, 0.28 eV (51%) in RPBE.", "In 94 random steps of this kind, a second search with two to four times the tries found a path more than 0.1 eV lower, or one with no barrier, in 6, where barriers averaged 1.0 eV. Six slower ones hadn't ended, and neither search can find a mechanism that wasn't among its routes.", "On our structures, mostly of non-metals, VASP's single points repeated 133 of r²SCAN+rVV10's barriers to 0.008 eV on average (1% of their mean size), and 159 reaction energies to 0.012 eV (1%). A finer k-mesh moved such values by under 0.01 eV on average (under 1%), and by 0.17 eV at most.", "Energies are electronic ones, extrapolated to no smearing, with no zero-point, thermal or entropy terms and no spin–orbit coupling. They hold for this slab and coverage, and the slab's size wasn't varied for this case."], "reacting_bonds": {"site_and_mechanism": "the two bonds swap partners", "bonds_to_form": ["As305–Si27", "H306–H303"], "bonds_to_break": ["As305–H306", "Si27–H303"]}, "outcome": "One saddle was found on the path.", "values": [{"quantity": "barrier", "definition": "The energy of the saddle less that of the path's start.", "eV": {"r²SCAN+rVV10": 2.03, "CCSD(T) on a cluster": 2.39, "HSE06-D3(BJ)": 2.07, "rev-vdW-DF2": 1.89, "RPBE": 2.08, "ωB97M-V": 2.44}, "agreement": "The slab's 4 methods with dispersion span 0.55 eV, or 27% of r²SCAN+rVV10's value.", "zero_point_term_to_add_eV": {"r²SCAN+rVV10": -0.07}}, {"quantity": "saddle's energy from the gas", "definition": "The energy of the saddle less that of the reactants apart. It's negative where the saddle lies below the gas's level.", "eV": {"r²SCAN+rVV10": 1.81, "CCSD(T) on a cluster": 2.12, "HSE06-D3(BJ)": 1.74, "rev-vdW-DF2": 1.67, "RPBE": 2.24, "ωB97M-V": 2.16}, "agreement": "The slab's 4 methods with dispersion agree on the sign, and span 0.49 eV, or 27% of r²SCAN+rVV10's value. RPBE, without dispersion, has the same sign as r²SCAN+rVV10.", "zero_point_term_to_add_eV": {"r²SCAN+rVV10": -0.04}}, {"quantity": "reverse barrier", "definition": "The energy of the saddle less that of the path's end.", "eV": {"r²SCAN+rVV10": 2.13, "CCSD(T) on a cluster": 2.46, "HSE06-D3(BJ)": 2.23, "rev-vdW-DF2": 2.02, "RPBE": 2.14, "ωB97M-V": 2.47}, "agreement": "The slab's 4 methods with dispersion span 0.45 eV, or 21% of r²SCAN+rVV10's value.", "zero_point_term_to_add_eV": {"r²SCAN+rVV10": 0.01}}, {"quantity": "largest rise", "definition": "Each method's own largest rise from one state to a later one, between the reactants and the products, among the states that it calculated. In r²SCAN+rVV10 it's from the path's start to the saddle.", "eV": {"r²SCAN+rVV10": 2.03, "CCSD(T) on a cluster": 2.39, "HSE06-D3(BJ)": 2.07, "rev-vdW-DF2": 1.89, "RPBE": 2.24, "ωB97M-V": 2.44}, "agreement": "The slab's 4 methods with dispersion span 0.55 eV, or 27% of r²SCAN+rVV10's value.", "zero_point_term_to_add_eV": {"r²SCAN+rVV10": -0.07}}, {"quantity": "adsorption energy", "definition": "The energy of the path's start less that of the reactants apart. It's negative where the gas binds, before it reacts. Only places near the reacting sites were searched.", "eV": {"r²SCAN+rVV10": -0.21, "CCSD(T) on a cluster": -0.27, "HSE06-D3(BJ)": -0.33, "rev-vdW-DF2": -0.21, "RPBE": 0.16, "ωB97M-V": -0.28}, "agreement": "The slab's 4 methods with dispersion agree on the sign, and span 0.12 eV, or 57% of r²SCAN+rVV10's value. RPBE, without dispersion, has the opposite sign to r²SCAN+rVV10.", "zero_point_term_to_add_eV": {"r²SCAN+rVV10": 0.03}}, {"quantity": "reaction energy", "definition": "The energy of the products apart less that of the reactants apart. It's negative where the step releases energy. The surface after was relaxed from this path's end, and may not be in its lowest form.", "eV": {"r²SCAN+rVV10": -0.3, "CCSD(T) on a cluster": -0.3, "HSE06-D3(BJ)": -0.44, "rev-vdW-DF2": -0.31, "RPBE": 0.1, "ωB97M-V": -0.27}, "agreement": "The slab's 4 methods with dispersion agree on the sign, and span 0.17 eV, or 57% of r²SCAN+rVV10's value. RPBE, without dispersion, has the opposite sign to r²SCAN+rVV10.", "zero_point_term_to_add_eV": {"r²SCAN+rVV10": -0.08}}, {"quantity": "reaction energy before anything leaves", "definition": "The energy of the path's end less that of the reactants apart.", "eV": {"r²SCAN+rVV10": -0.32, "CCSD(T) on a cluster": -0.34, "HSE06-D3(BJ)": -0.48, "rev-vdW-DF2": -0.35, "RPBE": 0.1, "ωB97M-V": -0.31}, "agreement": "The slab's 4 methods with dispersion agree on the sign, and span 0.17 eV, or 53% of r²SCAN+rVV10's value. RPBE, without dispersion, has the opposite sign to r²SCAN+rVV10.", "zero_point_term_to_add_eV": {"r²SCAN+rVV10": -0.05}}, {"quantity": "desorption energy of what leaves", "definition": "The energy of the products apart less that of the path's end. It includes the surface's relaxation afterwards, and no barrier to it was searched for.", "eV": {"r²SCAN+rVV10": 0.02, "CCSD(T) on a cluster": 0.03, "HSE06-D3(BJ)": 0.05, "rev-vdW-DF2": 0.04, "RPBE": 0.0, "ωB97M-V": 0.04}, "agreement": "The slab's 4 methods with dispersion agree on the sign, and span 0.03 eV.", "zero_point_term_to_add_eV": {"r²SCAN+rVV10": -0.03}}], "rate_constants": {"about": "log₁₀ of rates in s⁻¹ over one saddle at one site, by harmonic transition-state theory. Each takes its method's energies, and r²SCAN+rVV10's quantum vibrations of the atoms that the zero-point terms cover, with those under 50 cm⁻¹ raised to that. The spread is that of the methods with dispersion. It isn't the whole error, since tunnelling, other paths, anharmonic motion and the other atoms' entropy are left out. None is given where a barrier is too low for the theory, or from a molecule that the method binds by under 3kT. They haven't been checked against measurements, and aren't rates of growth or etching.", "tables": [{"of": "From the gas over the saddle. It's for a free site and an ideal gas at 1 Torr, and holds while adsorbed molecules mostly desorb again. None is given where they would mostly fill the site.", "rates": [{"celsius": 400, "log10_per_second": {"r²SCAN+rVV10": -10.8, "CCSD(T) on a cluster": -13.1, "HSE06-D3(BJ)": -10.3, "rev-vdW-DF2": -9.8, "RPBE": -14.0, "ωB97M-V": -13.4}, "spread_in_decades": 3.6}, {"celsius": 600, "log10_per_second": {"r²SCAN+rVV10": -7.6, "CCSD(T) on a cluster": -9.4, "HSE06-D3(BJ)": -7.2, "rev-vdW-DF2": -6.8, "RPBE": -10.1, "ωB97M-V": -9.6}, "spread_in_decades": 2.8}, {"celsius": 800, "log10_per_second": {"r²SCAN+rVV10": -5.5, "CCSD(T) on a cluster": -7.0, "HSE06-D3(BJ)": -5.2, "rev-vdW-DF2": -4.9, "RPBE": -7.5, "ωB97M-V": -7.2}, "spread_in_decades": 2.3}, {"celsius": 1000, "log10_per_second": {"r²SCAN+rVV10": -4.1, "CCSD(T) on a cluster": -5.3, "HSE06-D3(BJ)": -3.8, "rev-vdW-DF2": -3.5, "RPBE": -5.8, "ωB97M-V": -5.5}, "spread_in_decades": 2.0}]}, {"of": "From the path's start over the saddle. The molecule can desorb instead, so this doesn't rank gases by how readily they react.", "rates": [{"celsius": 400, "log10_per_second": {"r²SCAN+rVV10": -2.7, "CCSD(T) on a cluster": -5.4, "HSE06-D3(BJ)": -3.1, "rev-vdW-DF2": -1.7, "RPBE": null, "ωB97M-V": -5.9}, "spread_in_decades": 4.2}, {"celsius": 600, "log10_per_second": {"r²SCAN+rVV10": null, "CCSD(T) on a cluster": -1.5, "HSE06-D3(BJ)": 0.3, "rev-vdW-DF2": null, "RPBE": null, "ωB97M-V": -1.8}}, {"celsius": 800, "log10_per_second": {"r²SCAN+rVV10": null, "CCSD(T) on a cluster": null, "HSE06-D3(BJ)": 2.5, "rev-vdW-DF2": null, "RPBE": null, "ωB97M-V": null}}]}]}, "states": {"about": "All of these are r²SCAN+rVV10's, unless a key names another method. An atom's number is its place in the cell, and a bonded neighbour is any atom within about 1.3 times the sum of the covalent radii, which at a saddle can be a mere contact. Energies count from the surface before the step, with any arriving gas far away. An imaginary wavenumber is from DFT's curvature along a direction that the optimiser's model gave, so its size is a lower limit. Stiff vibrations are the harmonic ones above 1300 cm⁻¹, of the atoms around the reacting bonds alone. Bader's charges are left out where their basins were doubtful, and on a slab with covalent bonds between like atoms, where their signs can mislead. Löwdin's are on another scale, and are too positive by the electrons that their orbitals miss, as their mean shows. A slab's gap and edges are those of the whole thin slab at its k-points, surface states and underside included, so they aren't the material's own. Those points omit Γ, so they can overstate even the slab's gap, and serve only to compare states. Where a molecule has no bound empty level, its LUMO is a state of its box. The dipole is the whole cell's, and is positive where its positive end is on top.", "in_order": [{"state": "the surface before the step", "is": "a minimum", "lengths_Å": {"Si27–H303": 1.5}, "stiff_vibrations_per_cm": [2137, 2161], "bonded_neighbours_Å": {"Si27": "H303 1.50, Si59 2.34, Si3 2.36, Si58 2.36", "H303": "Si27 1.50"}, "loewdin_charges_e": {"Si27": 0.14, "H303": -0.05, "mean of all atoms": 0.04}, "gap_eV": {"r²SCAN+rVV10": 1.98, "HSE06-D3(BJ)": 2.43}, "band_edges_from_the_vacuum_eV": {"r²SCAN+rVV10": {"highest_filled": -5.4, "lowest_empty": -3.42}, "HSE06-D3(BJ)": {"highest_filled": -5.65, "lowest_empty": -3.22}}, "dipole_e_Å": 0.44}, {"state": "the arriving gas", "is": "a molecule of AsH₃", "lengths_Å": {"As305–H306": 1.52}, "stiff_vibrations_per_cm": [2189, 2204, 2204], "bonded_neighbours_Å": {"As305": "H308 1.52, H307 1.52, H306 1.52", "H306": "As305 1.52"}, "loewdin_charges_e": {"As305": 0.09, "H306": 0.03, "mean of all atoms": 0.04}, "homo_lumo_gap_eV": {"r²SCAN+rVV10": 6.79, "HSE06-D3(BJ)": 6.85}}, {"state": "the path's start", "is": "a minimum", "energy_eV": -0.21, "lengths_Å": {"As305–Si27": 3.75, "H306–H303": 3.24, "As305–H306": 1.52, "Si27–H303": 1.5}, "stiff_vibrations_per_cm": [2134, 2162, 2179, 2195, 2202], "bonded_neighbours_Å": {"Si27": "H303 1.50, Si59 2.34, Si3 2.36, Si58 2.37", "H303": "Si27 1.50", "As305": "H307 1.52, H306 1.52, H308 1.52", "H306": "As305 1.52"}, "loewdin_charges_e": {"Si27": 0.13, "H303": -0.06, "As305": 0.08, "H306": 0.03, "mean of all atoms": 0.04}, "gap_eV": {"r²SCAN+rVV10": 1.97, "HSE06-D3(BJ)": 2.43}, "dipole_e_Å": 0.49}, {"state": "the saddle", "is": "a saddle", "energy_eV": 1.81, "lengths_Å": {"As305–Si27": 2.84, "H306–H303": 0.93, "As305–H306": 1.86, "Si27–H303": 1.85}, "angles_deg": {"H306–As305–Si27": 62, "H303–Si27–As305": 55, "As305–H306–H303": 110, "Si27–H303–H306": 130}, "imaginary_wavenumber_per_cm": 857, "stiff_vibrations_per_cm": [1888, 2011, 2162, 2203], "bonded_neighbours_Å": {"Si27": "H303 1.85, Si3 2.35, Si58 2.36, Si59 2.37, As305 2.84", "H303": "H306 0.93, Si27 1.85", "As305": "H307 1.51, H308 1.55, H306 1.86, Si27 2.84", "H306": "H303 0.93, As305 1.86"}, "loewdin_charges_e": {"Si27": 0.12, "H303": -0.04, "As305": 0.03, "H306": 0.08, "mean of all atoms": 0.04}, "gap_eV": {"r²SCAN+rVV10": 1.93, "HSE06-D3(BJ)": 2.39}, "dipole_e_Å": 0.42}, {"state": "the path's end", "is": "a minimum", "energy_eV": -0.32, "lengths_Å": {"As305–Si27": 2.4, "H306–H303": 0.74, "As305–H306": 4.18, "Si27–H303": 5.18}, "stiff_vibrations_per_cm": [2146, 2154, 2163, 4414], "bonded_neighbours_Å": {"Si27": "Si3 2.35, Si59 2.36, Si58 2.36, As305 2.40", "H303": "H306 0.74", "As305": "H307 1.52, H308 1.52, Si27 2.40", "H306": "H303 0.74"}, "loewdin_charges_e": {"Si27": 0.1, "H303": 0.03, "As305": 0.03, "H306": 0.05, "mean of all atoms": 0.04}, "gap_eV": {"r²SCAN+rVV10": 1.98, "HSE06-D3(BJ)": 2.43}, "dipole_e_Å": 0.42}, {"state": "the surface after the step", "is": "a minimum", "lengths_Å": {"As305–Si27": 2.4}, "stiff_vibrations_per_cm": [2149, 2155, 2165], "bonded_neighbours_Å": {"Si27": "Si3 2.35, Si59 2.36, Si58 2.36, As305 2.40", "As305": "H307 1.52, H308 1.52, Si27 2.40"}, "loewdin_charges_e": {"Si27": 0.1, "As305": 0.03, "mean of all atoms": 0.04}, "gap_eV": {"r²SCAN+rVV10": 1.98, "HSE06-D3(BJ)": 2.43}, "band_edges_from_the_vacuum_eV": {"r²SCAN+rVV10": {"highest_filled": -5.4, "lowest_empty": -3.43}, "HSE06-D3(BJ)": {"highest_filled": -5.66, "lowest_empty": -3.23}}, "dipole_e_Å": 0.42}, {"state": "the leaving gas", "is": "a molecule of H₂", "lengths_Å": {"H306–H303": 0.74}, "stiff_vibrations_per_cm": [4427], "bonded_neighbours_Å": {"H303": "H306 0.74", "H306": "H303 0.74"}, "loewdin_charges_e": {"H303": 0.04, "H306": 0.04, "mean of all atoms": 0.04}, "homo_lumo_gap_eV": {"r²SCAN+rVV10": 10.91, "HSE06-D3(BJ)": 11.48}}]}, "structures": {"about": "Positions in Å of the reacting groups and the atoms that hold them, with the vacuum along +z. The slab is periodic in its plane, so two bonded atoms may be printed a cell apart. The minima and saddles are r²SCAN+rVV10's.", "the path's start": "Si3 8.41 15.38 15.00; Si27 7.77 13.48 13.76; Si58 5.76 13.47 12.51; Si59 9.61 13.39 12.32; H303 7.85 12.24 14.60; As305 5.79 12.49 16.79; H306 6.95 12.15 17.71; H307 5.79 11.10 16.18; H308 4.76 12.09 17.83", "the saddle": "Si3 8.42 15.43 15.01; Si27 7.71 13.53 13.83; Si58 5.76 13.49 12.49; Si59 9.57 13.37 12.37; H303 8.47 12.16 14.82; As305 6.49 12.27 16.07; H306 8.25 11.85 15.67; H307 6.26 11.12 15.12; H308 5.22 11.91 16.89", "the path's end": "Si3 8.41 15.46 14.97; Si27 7.72 13.54 13.81; Si58 5.76 13.50 12.49; Si59 9.58 13.36 12.38; H303 11.30 11.98 17.21; As305 7.52 12.01 15.64; H306 11.05 11.77 17.87; H307 6.35 11.26 15.03; H308 6.58 13.01 16.30"}, "run_times": ["relaxations with the learned potential PET-MAD and D3(BJ) (304 atoms): 45 s on 8 vCPUs (AMD EPYC).", "search for the step's paths with the learned potential PET-MAD and D3(BJ) (308 atoms): 5,074 s on 16 vCPUs (AMD EPYC).", "r²SCAN+rVV10 relaxation in our DFT code, with the learned potential PET-MAD choosing the steps, 4 runs (304 to 308 atoms): 172 to 581 s each on 16 vCPUs (AMD EPYC).", "a run of our DFT code that needed more memory, 9 runs (304 to 308 atoms): 141 to 549 s each on 16 vCPUs (AMD EPYC, Intel Xeon).", "r²SCAN+rVV10 single point in our DFT code, with a search for lower electronic states, 7 runs (304 to 308 atoms): 197 to 713 s each on 32 vCPUs (AMD EPYC).", "r²SCAN+rVV10 relaxation of a molecule in our DFT code, with the learned potential PET-MAD choosing the steps, 2 runs (2 to 4 atoms): 14 to 22 s each on 8 vCPUs (AMD EPYC, Intel Xeon).", "r²SCAN+rVV10 single point of a molecule in our DFT code, with a search for lower electronic states, 2 runs (2 to 4 atoms): 15 to 26 s each on 8 vCPUs (AMD EPYC, Intel Xeon).", "r²SCAN+rVV10 search for saddles and their ends in our DFT code, with the learned potential PET-MAD choosing the steps (308 atoms): 4,192 s on 16 vCPUs (AMD EPYC).", "rev-vdW-DF2 single point of a molecule in our DFT code, with a search for lower electronic states, 2 runs (2 to 4 atoms): 11 to 18 s each on 8 vCPUs (AMD EPYC, Intel Xeon).", "RPBE single point of a molecule in our DFT code, with a search for lower electronic states, 2 runs (2 to 4 atoms): 7 to 12 s each on 8 vCPUs (AMD EPYC, Intel Xeon).", "HSE06-D3(BJ) single point of a molecule in our DFT code, with a search for lower electronic states, 2 runs (2 to 4 atoms): 12 to 22 s each on 8 vCPUs (AMD EPYC, Intel Xeon).", "ωB97M-V single point of a molecule in our DFT code, with a search for lower electronic states, 2 runs (2 to 4 atoms): 36 to 41 s each on 8 vCPUs (AMD EPYC).", "rev-vdW-DF2 single point in our DFT code, with a search for lower electronic states (304 atoms): 209 s on 32 vCPUs (Intel Xeon).", "RPBE single point in our DFT code, with a search for lower electronic states (304 atoms): 386 s on 16 vCPUs (AMD EPYC).", "HSE06-D3(BJ) single point in our DFT code, with a search for lower electronic states (304 atoms): 48 s on one H100.", "ωB97M-V single point in our DFT code, with a search for lower electronic states (304 atoms): 264 s on one H200.", "rev-vdW-DF2 single points on 4 structures in our DFT code, with a search for lower electronic states (308 atoms): 879 s on 32 vCPUs (Intel Xeon).", "RPBE single points on 4 structures in our DFT code, with a search for lower electronic states (308 atoms): 2,231 s on 16 vCPUs (Intel Xeon).", "HSE06-D3(BJ) single points on 4 structures in our DFT code, with a search for lower electronic states (308 atoms): 190 s on one H200.", "ωB97M-V single points on 4 structures in our DFT code, with a search for lower electronic states (308 atoms): 1,181 s on one H200.", "r²SCAN+rVV10 force constants by finite differences in our DFT code, 5 runs (304 to 308 atoms): 2,553 to 3,527 s each on 16 vCPUs (AMD EPYC, Intel Xeon).", "r²SCAN+rVV10 force constants by finite differences in our DFT code, 2 runs (2 to 4 atoms): 38 to 52 s each on 8 vCPUs (AMD EPYC, Intel Xeon).", "single points of a molecule or a capped cluster in HSE06-D3(BJ), ωB97M-V, r²SCAN+rVV10, in a triple-zeta basis, in our DFT code, 7 runs (2 to 18 atoms): 3 to 18 s each on 8 vCPUs (AMD EPYC).", "CCSD(T) of a molecule or a capped cluster in a triple-zeta basis, with MP2 in a quadruple-zeta one, in our DFT code, 3 runs (2 to 14 atoms): 5 to 83 s each on 8 vCPUs (AMD EPYC, Intel Xeon).", "CCSD(T) of a molecule or a capped cluster in a triple-zeta basis, with MP2 in a quadruple-zeta one, in our DFT code, 4 runs (16 to 18 atoms): 58 to 138 s each on 16 vCPUs (AMD EPYC, Intel Xeon)."]}